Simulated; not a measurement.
{"formula": "SiBPN4", "space_group": "R3", "property": "spin–orbit splittings at the band edges", "method": {"name": "r²SCAN with spin–orbit coupling", "program": "dft", "known_error": "In our tests on 11 semiconductors with no atom heavier than tellurium, r²SCAN's split-off energies were typically 5% under the measured ones (in Carrier and Wei, arXiv:cond-mat/0403409), while its gaps are usually too narrow, and its spin splittings have had only one test against measurement (Sakano et al., arXiv:1205.3005)."}, "notes": ["The bands, and so the gap, were made self-consistent with spin–orbit coupling, with no atom moved.", "Coordinates of k are in the reciprocal axes of the conventional cell.", "The remaining notes are on the crystal's structure and ground state.", "The gap in r²SCAN is typically 20 to 30% too narrow, by our tests."], "structure": {"cell": {"a": 4.579, "c": 13.552}, "sites": [["Si", "3a", 0, 0, 0], ["B", "3a", 0, 0, 0.3869], ["P", "3a", 0, 0, 0.7675], ["N", "3a", 0, 0, 0.88], ["N", "9b", 0.0115, 0.3212, 0.3848]], "relaxed_in": "r²SCAN", "starting_structure": "a calculated one from the Alexandria database"}, "values": {"r²SCAN_gap_without_the_coupling_eV": 4.79, "r²SCAN_gap_with_the_coupling_eV": 4.78, "valence_top_at": "near k = (0, 0, 0.69)", "conduction_bottom_at": "near k = (0.29, −0.01, 1.4)", "valence_spin_splitting_meV": 6, "conduction_spin_splitting_meV": 6}, "ground_state": {"method": "r²SCAN", "program": "dft", "energy_above_hull_meV_per_atom": 26, "magnetic_order": "none"}, "notes_on_the_results": {"notes": ["Without the coupling, neither edge is a threefold level that lies clear of the other bands, so no split-off energy is given.", "Spins at the valence edge: the band's two branches lie 6.5 meV apart. The edge is a valley away from the k-points at which time reversal makes them meet, so it has no linear coefficient.", "Spins at the conduction edge: the band's two branches lie 5.8 meV apart. The edge is a valley away from the k-points at which time reversal makes them meet, so it has no linear coefficient."]}, "run_times": {"this_property": ["r²SCAN+SOC single point with band energies (7 atoms, 100 k-points, with a search for the band edges over many further k-points): 11 s on 16 vCPUs (AMD EPYC)."]}}